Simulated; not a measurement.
{"material": "amorphous As₃₀Ge₂₀Te₅₀", "nominal_atomic_percent": {"As": 30.0, "Ge": 20.0, "Te": 50.0}, "how_its_cells_were_made": "A learned potential (a NEP) cooled 6 melts of about 100 atoms (starting temperature 1200 K) at 0.7 K/ps, under 0.3 GPa, and another, PET-MAD, annealed them. VASP, in r²SCAN+rVV10 without spin, then relaxed each glass's atoms and volume at 0 K. The melts were cooled under a load, which was chosen to bring six trial glasses near their measured densities. So fast a quench leaves more disorder than a real glass has, and the composition may really crystallise or unmix.", "cell": "Number 5 of 6. One cell's values scatter about the glass's.", "atoms_in_the_cell": {"As": 30, "Ge": 20, "Te": 50}, "structure": {"method": "A learned potential's quench, last relaxed in r²SCAN+rVV10 by our DFT code.", "cubic_cell_side_angstrom": 14.762, "positions_angstrom": {"As": [[1.94, 13.95, 3.4], [0.79, 0.78, 10.41], [3.23, 4.62, 14.42], [3.25, 0.46, 10.64], [1.99, 9.58, 14.71], [9.26, 3.37, 1.23], [8.17, 6.03, 5.16], [4.08, 6.02, 8.9], [2.21, 7.11, 2.56], [5.69, 5.82, 5.27], [0.16, 11.15, 5.57], [8.87, 9.12, 9.58], [0.46, 5.64, 8.04], [10.71, 5.52, 12.34], [6.47, 2.18, 10.58], [3.86, 0.77, 13.5], [6.22, 6.24, 7.66], [1.2, 1.56, 3.23], [4.84, 8.93, 5.16], [3.33, 2.53, 2.45], [12.61, 8.73, 8.14], [12.59, 4.87, 13.86], [11.72, 9.23, 5.86], [11.18, 10.04, 9.67], [7.73, 10.06, 0.47], [6.71, 12.17, 1.48], [4.05, 2.72, 11.09], [4.0, 3.52, 8.54], [12.56, 11.56, 6.16], [0.19, 13.15, 1.85]], "Ge": [[10.96, 12.57, 0.5], [8.35, 3.65, 4.49], [11.55, 6.52, 8.45], [3.48, 6.44, 12.69], [4.04, 8.26, 14.31], [9.94, 3.17, 12.3], [5.19, 3.45, 6.15], [2.46, 13.44, 13.28], [11.55, 12.45, 4.11], [1.42, 9.94, 12.34], [11.31, 9.18, 14.12], [6.09, 8.69, 7.28], [6.33, 14.49, 10.13], [13.81, 5.8, 5.91], [10.32, 0.12, 10.0], [9.62, 5.81, 1.22], [8.21, 14.22, 13.18], [13.89, 11.05, 11.74], [2.9, 10.33, 7.78], [2.05, 2.47, 13.87]], "Te": [[3.2, 11.85, 11.31], [4.52, 0.42, 1.31], [1.55, 7.54, 11.28], [12.68, 14.29, 2.67], [14.54, 4.46, 3.84], [4.44, 14.46, 8.33], [0.7, 3.04, 11.71], [11.88, 2.25, 13.8], [8.47, 7.39, 2.94], [5.89, 12.84, 12.18], [12.19, 6.22, 1.27], [12.4, 14.22, 8.6], [10.59, 10.65, 2.43], [9.61, 13.86, 5.21], [7.7, 11.46, 3.84], [3.77, 11.4, 5.39], [8.41, 13.48, 8.93], [0.08, 10.78, 2.95], [0.89, 13.7, 5.8], [1.14, 5.84, 0.52], [2.99, 11.91, 0.59], [0.12, 1.78, 0.83], [9.33, 11.07, 13.42], [6.05, 12.9, 5.7], [7.45, 2.23, 13.04], [0.85, 11.36, 8.83], [8.79, 6.69, 13.66], [9.19, 6.55, 9.55], [8.46, 14.13, 1.09], [5.55, 6.0, 11.09], [13.28, 4.92, 9.64], [14.74, 13.96, 12.5], [5.03, 9.99, 9.25], [2.41, 5.09, 4.29], [1.52, 3.25, 7.66], [4.57, 1.48, 4.47], [13.31, 11.07, 14.37], [7.6, 2.45, 6.65], [6.08, 9.45, 13.26], [10.88, 14.24, 12.46], [11.31, 5.25, 6.19], [13.82, 8.15, 4.68], [6.89, 3.22, 2.4], [10.01, 2.69, 9.75], [10.65, 2.92, 3.41], [8.48, 9.66, 7.03], [4.74, 7.27, 1.86], [12.23, 8.54, 11.56], [11.48, 0.81, 6.41], [2.61, 8.16, 6.31]]}}, "density": {"method": "The volume that VASP's r²SCAN+rVV10 gave after the learned potential's quench.", "known_error": "It was about 4% under the measured density in 32 chalcogenide glasses and films.", "g_per_cm3": 5.2}, "thermal_conductivity": {"method": "Calculated by the harmonic theory of Allen and Feldman, in r²SCAN+rVV10 without spin, by our plane-wave PAW DFT code. That relaxed the cell's atoms again at its volume, to 0.003 eV/Å, and found its force constants by perturbation theory, at 300 eV and Γ. They were interpolated to 4×4×4 wavevectors. The long-ranged forces of the Born charges are left out in this cell, and the levels there are smeared by 0.05 eV. A mode's diffusivity sums its couplings to the others by the heat flux, and we gave that sum's delta function a Gaussian's standard deviation of 0.33 meV, which is four spacings of the lower half of the modes. The modes have Bose–Einstein statistics, and the structure is frozen at every temperature. Anharmonicity, the long free paths of sound waves, any electrons' heat and a film's interfaces are left out.", "known_error": "It usually reads low, and it failed its check on changes. For about 35 chalcogenide glasses and films at room temperature, it gave a median of about 0.75 of the measured value, and 0.6 to 1.15 for eight in ten. Most bulk selenides read about 0.7, as did Ge₂Sb₂Te₅, the best-measured film, while one laboratory's films and two Te-rich glasses mostly read high. It followed the changes among bulk Ge–Ga–Se glasses, but among like tellurides it did worse than assuming none. Other temperatures are unchecked, and many such glasses soften or crystallise below 600 K.", "at_300_k_w_per_m_k": 0.124, "along_x_y_and_z_at_300_k_w_per_m_k": [0.124, 0.12, 0.128], "by_temperature_w_per_m_k": {"100 K": 0.116, "150 K": 0.12, "200 K": 0.122, "250 K": 0.123, "300 K": 0.124, "400 K": 0.124, "500 K": 0.125, "600 K": 0.125}, "notes_on_the_results": {"cautions": ["Its response to a field was very uneven, or off by over 10% by the program's estimate, so it was run again without the field."]}}, "run_times": ["r²SCAN+rVV10 relaxation, perturbation theory with a field and Allen–Feldman sums in our DFT code (100 atoms): 1,208 s on 16 vCPUs (AMD EPYC).", "r²SCAN+rVV10 relaxation, perturbation theory and Allen–Feldman sums in our DFT code (100 atoms): 1,032 s on 16 vCPUs (AMD EPYC)."]}